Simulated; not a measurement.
{"formula": "LiCuF3", "space_group": "Cc", "property": "refractive index and optical absorption", "method": {"name": "r²SCAN by independent particles, moved to HSE06's gap, without excitons, local fields, phonons or spin–orbit coupling", "program": "dft", "known_error": "We have no test on magnets, and in our tests on 54 other crystals with direct gaps over 1.2 eV, it missed the refractive index measured below the gap by 3% on average."}, "notes": ["The onsets share the error of HSE06's gap. In our tests on 44 magnetic insulators of 3d metals, HSE06 missed the measured gap, mostly an edge of absorption, by 0.7 eV on average, and was usually too wide.", "The remaining notes are on the crystal's structure and ground state.", "r²SCAN can choose the wrong magnetic order, or give one to a crystal that really has none."], "caution": "Some of these results are doubtful; see the notes after them.", "values": {"refractive_index_at_long_wavelengths": 1.54, "electronic_permittivity": 2.37, "refractive_index_at_589_nm": 1.56, "refractive_index_at_589_nm_by_polarisation": {"at 6° from a": 1.53, "nearly perpendicular to the ab plane": 1.58, "along b": 1.58}, "birefringence_at_long_wavelengths": 0.046, "birefringence_at_589_nm": 0.052, "abbe_number": 30, "onset_of_direct_absorption_at_1_per_μm_eV": 4.72, "onset_above_band_gap_eV": 0.03, "onset_of_direct_absorption_at_10_per_μm_eV": 4.72, "direct_absorption_at_589_nm_per_μm": 0, "efficiency_of_an_ideal_solar_cell_0.5_μm_thick_by_direct_absorption_percent": 0.0}, "structure": {"cell": {"a": 8.845, "b": 5.041, "c": 5.779, "beta": 126.29}, "sites": [["Li", "4a", 0, 0.2365, 0], ["Cu", "4a", 0.195, 0.2547, 0.6091], ["F", "4a", 0.1046, 0.0344, 0.8484], ["F", "4a", 0.2573, 0.4217, 0.3088], ["F", "4a", 0.4433, 0.0941, 0.8433]], "relaxed_in": "r²SCAN", "starting_structure": "a calculated one from the Alexandria database"}, "ground_state": {"method": "r²SCAN", "program": "dft", "energy_above_hull_meV_per_atom": 17, "magnetic_order": "antiferromagnetic"}, "notes_on_the_results": {"notes": ["Every transition is moved up by 3.29 eV, which makes the least direct gap 4.72 eV, as in HSE06. The band gap in HSE06 is 4.69 eV, and without phonons nothing is absorbed between the two.", "The transition across r²SCAN's least direct gap is weak: its Kane energy 2|p|²/m is 0.03 eV, as a mean over polarisations. No transition at that point up to 3.0 eV higher has a mean Kane energy of 1 eV. But absorption is strong just above that gap, so the transition across the least direct gap doesn't describe the edge.", "Some polarisation reaches 1 per μm at 4.72 eV, and at 4.81 eV all of them do, a spread of 0.09 eV. The first polarisation lies at 3° from c and the last nearly perpendicular to the bc plane, 90° apart.", "Up to 12 eV, the mean ε₂, smoothed by 0.1 eV, has 5 peaks, of which the lowest in energy and the most prominent are 3.9 at 4.9 eV, 0.94 at 5.6 eV, 0.84 at 6.1 eV and 1.2 at 8.3 eV.", "The shift exceeds the gap that it corrects, so the strength of the absorption near the edge is uncertain. Where that absorption is strong, the index is uncertain too, even at long wavelengths. In a magnet one shift for all transitions is crude, and those within an ion's own shell, which colour many such crystals, are missing.", "The remaining notes are on the crystal's structure and ground state.", "The crystal's relaxation began in space group R3c with 10 atoms in the primitive cell, and didn't keep that symmetry.", "Against the structure on which the magnetic orders were first compared, the lowest one's relaxation strains the crystal by up to 6.3% and shifts atoms by up to 0.17 Å.", "Without a U, the gap in r²SCAN of a compound with moments on an open d shell can be several times too narrow."]}, "run_times": {"this_property": ["HSE06 single point with band energies (20 atoms, 36 k-points, bands at 9 k-points, spin-polarised): 36 s on 16 vCPUs (AMD EPYC).", "r²SCAN single point with independent-particle optics (20 atoms, 200 k-points, 100-point k-mesh for the optics, 137 bands, k·p interpolation between the k-points, spin-polarised): 81 s on 16 vCPUs (Intel Xeon).", "r²SCAN single point with independent-particle optics (20 atoms, 200 k-points, 1 k-point for the optics, 25 empty bands, spin-polarised): 86 s on 16 vCPUs (Intel Xeon).", "Together these used 54 vCPU-minutes."]}}